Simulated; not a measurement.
{"property": "segregation of a dopant, solute or vacancy to a planar fault", "host": "Ag", "host_structure": "fcc", "fault": "intrinsic stacking fault on (1 1 1)", "guest": "Cd on a site of Ag", "series": ["Guests on sites of Ag at the intrinsic stacking fault on (1 1 1) in fcc Ag"], "definition": "A segregation energy is that of the cell with the guest at a site, less that with it at the reference, 13.1 Å from the fault's middle. A negative one means that the fault binds the guest.", "method": "r²SCAN in VASP 6.6.1, with plane waves and PAW, in a fixed periodic cell of 132 sites, in which the faults lie 26 Å apart and the guest 10.1 Å from its images. The learned potential PET-MAD, which knows no charge, relaxed 15 starts, with the guest or its neighbours pushed off each site. r²SCAN relaxed every atom, from each ideal site, with no shake to break a start's symmetry. It took the PAW files Ag and Cd, and our own optimiser moved the atoms. Any Bader charges are critic2's, on VASP's grid, and any moments are within the PAW spheres. The plane waves had a cutoff of 350 eV, with Gaussian smearing of 0.2 eV, and energies are taken to zero width. It was relaxed on 4×4×1 k-points, and its energy is on 6×6×2. Each final structure was run with and without spin, on the coarser mesh, and the lower state kept. PBEsol and RPBE repeated the main sites as single points on r²SCAN's structures, at 350 and 350 eV. The structures were scaled by 0.987 for PBEsol and 1.026 for RPBE, which brings the pure host to that functional's own volume. There is no spin–orbit coupling, and no vibration or temperature. Neighbours are listed out to 3.54 Å, or to 1.22 times the nearest one's distance if that is more. The clean fault's and the perfect crystal's values are from smaller cells, with their own meshes and cutoffs.", "known_errors": "No segregation energy has been checked directly. The changes that they imply in an intrinsic fault's energy missed their check against four measured alloys of Cu and Ag, with 5 to 10% of solute: all fell, as measured, but the median error was 75% (8 mJ/m²), and the three of Cu fell too far. Wider or longer cells, or denser k-meshes, moved the energies of ten substitutional solutes in nonmagnetic elemental metals by 0.005 eV (5%) on average, and at most by 0.02. Larger cells weren't tried in compounds. A search with three times the starts and no symmetry changed one of 13 cases drawn at random, none of them an interstitial, by over 0.01 eV. That was Ni in TiN, by 0.06, which can leave its site in several directions. A metal's expansion is an estimate, corrected by the finer mesh's stress and a guessed stiffness, and can differ by 0.05 Å from its relaxed structure's. Any checks and tests that are quoted were made in another program, our DFT code, on like cells. On six nonmagnetic solutes in metals, the two programs' segregation energies differed on average by 0.005 eV (6%) in r²SCAN, and 0.006 (9%) in PBEsol and RPBE.", "segregation_energy_on_the_site_nearest_the_fault's_middle_eV": {"r2SCAN": -0.011, "PBEsol": -0.021, "RPBE": -0.008}, "agreement": "A method is within 0.01 of zero, so the sign is unsure. They span 0.013, or 98% of their mean size.", "sites": [{"height_ang": -1.19, "segregation_energy_eV": {"r2SCAN": -0.011, "PBEsol": -0.021, "RPBE": -0.008}, "r2SCAN": {"without_the_guest": {"stacking": "hexagonal", "neighbours_ang": "9 Ag at 2.905, 3 Ag at 2.912"}, "neighbours_ang": "6 Ag at 2.916, 6 Ag at 2.925", "move_off_the_site_ang": 0.0, "bader_charge_e": 0.3, "segregation_on_the_coarser_mesh_eV": -0.015}}, {"height_ang": -3.57, "segregation_energy_eV": {"r2SCAN": -0.001, "PBEsol": -0.008, "RPBE": -0.001}, "r2SCAN": {"without_the_guest": {"stacking": "cubic", "neighbours_ang": "12 Ag at 2.905"}, "neighbours_ang": "6 Ag at 2.916, 6 Ag at 2.922", "move_off_the_site_ang": 0.0, "bader_charge_e": 0.3, "segregation_on_the_coarser_mesh_eV": -0.005}}, {"height_ang": -5.94, "segregation_energy_eV": {"r2SCAN": 0.002}, "r2SCAN": {"without_the_guest": {"stacking": "cubic", "neighbours_ang": "12 Ag at 2.904"}, "neighbours_ang": "6 Ag at 2.916, 6 Ag at 2.921", "move_off_the_site_ang": 0.0, "bader_charge_e": 0.3, "segregation_on_the_coarser_mesh_eV": -0.001}}, {"height_ang": -10.68, "segregation_energy_eV": {"r2SCAN": 0.001}, "r2SCAN": {"without_the_guest": {"stacking": "cubic", "neighbours_ang": "12 Ag at 2.904"}, "neighbours_ang": "6 Ag at 2.916, 6 Ag at 2.921", "move_off_the_site_ang": 0.0, "bader_charge_e": 0.3, "segregation_on_the_coarser_mesh_eV": 0.0}}, {"height_ang": -13.05, "role": "the reference", "stands_at_eV": 0.0, "r2SCAN": {"without_the_guest": {"stacking": "cubic", "neighbours_ang": "12 Ag at 2.904"}, "neighbours_ang": "6 Ag at 2.919, 6 Ag at 2.925", "move_off_the_site_ang": 0.0, "bader_charge_e": 0.3}}], "change_in_the_fault's_energy_for_each_percent_of_those_sites_mJ_per_m2": {"about": "It's an estimate for dilute guests spread at random, with no segregation. One part sums the energies on the 6 atomic planes of Ag nearest the fault, and is uncertain by about 0.7, from the reference alone. The other is from the clean fault's energies in our DFT code under biaxial strains of ±2%, as each per cent changes the lattice by +0.052%, taken as alike along all axes.", "r2SCAN": -0.3, "its_parts": {"from_the_sites": -0.4, "from_the_lattice": 0.1}}, "relaxation_volume_at_the_reference_from_the_cell's_pressure_r2SCAN_ang3": 2.7, "clean_fault_r2SCAN": {"energy_mJ_per_m2": 19.3, "expansion_along_the_normal_ang": 0.02, "volume_for_each_site_ang3": 17.33}, "perfect_crystal_r2SCAN": {"space_group": "Fm-3m (225)", "unstrained_cell_to_which_the_indices_refer": {"a_ang": 4.106, "b_ang": 4.106, "c_ang": 4.106, "alpha": 90.0, "beta": 90.0, "gamma": 90.0}, "bulk_modulus_at_fixed_shape_and_sites_GPa": 103}, "structures_r2SCAN": {"about": "The atoms are those nearest the guest, in Å from it, with z along the fault's normal.", "cell_ang": [[8.711, -5.029, 0.0], [0.0, 10.058, 0.0], [0.0, 0.0, 26.105]], "at_a_height_of_-1.19_ang": ["Cd 0.000 0.000 0.000", "Ag 1.459 2.525 -0.001", "Ag 2.916 0.001 -0.001", "Ag -1.457 -2.526 -0.001", "Ag 1.457 -2.526 -0.001", "Ag -2.916 0.001 -0.001", "Ag -1.459 2.525 -0.001", "Ag 1.458 0.842 -2.390", "Ag 0.000 -1.684 -2.390", "Ag -1.458 0.842 -2.390", "Ag 1.459 0.842 2.392", "Ag 0.000 -1.685 2.392", "Ag -1.459 0.842 2.392", "Ag -2.905 -1.677 -2.382", "Ag 2.905 -1.677 -2.382", "Ag 0.000 3.354 -2.382", "Ag -2.904 -1.677 2.384", "Ag 2.904 -1.677 2.384", "Ag 0.000 3.354 2.384", "Ag 0.000 0.000 4.762", "Ag -4.355 -2.515 -0.001", "Ag 0.000 5.029 -0.001", "Ag 4.355 -2.515 -0.001", "Ag 1.452 -4.194 -2.382", "Ag -2.906 3.354 -2.382", "Ag 1.452 -4.194 2.384", "Ag -2.906 3.354 2.384", "Ag -1.452 -0.838 -4.756", "Ag 0.000 1.676 -4.756", "Ag 1.452 -0.838 -4.756"], "at_the_reference": ["Cd 0.000 0.000 0.000", "Ag 1.459 2.528 0.000", "Ag 2.919 0.000 0.000", "Ag -1.459 -2.528 0.000", "Ag 1.459 -2.528 0.000", "Ag -2.919 0.000 0.000", "Ag -1.459 2.528 0.000", "Ag 1.460 0.843 -2.390", "Ag -1.460 -0.843 2.390", "Ag 1.460 -0.843 2.390", "Ag 0.000 -1.686 -2.390", "Ag 0.000 1.686 2.390", "Ag -1.460 0.843 -2.390", "Ag 2.903 1.676 2.379", "Ag -2.903 -1.676 -2.379", "Ag 0.000 -3.352 2.379", "Ag 2.903 -1.676 -2.379", "Ag -2.903 1.676 2.379", "Ag 0.000 3.352 -2.379", "Ag 0.000 5.029 0.000", "Ag -4.355 2.515 0.000", "Ag 2.907 -3.354 2.377", "Ag 1.452 -4.195 -2.377", "Ag -1.452 4.195 2.377", "Ag -2.907 3.354 -2.377", "Ag 1.452 0.838 4.754", "Ag -1.452 -0.838 -4.754", "Ag 0.000 -1.676 4.754", "Ag 1.452 -0.838 -4.754", "Ag -1.452 0.838 4.754"]}, "run_times": ["r²SCAN relaxation of the perfect crystal, in VASP (1 atoms): 360 s on 16 vCPUs (AMD EPYC).", "r²SCAN relaxation of a fault, with single points of it and of the perfect crystal, in VASP (11 atoms): 1,872 s on 32 vCPUs (AMD EPYC).", "a search of a guest's sites and forms on the learned potential PET-MAD (132 atoms): 38 s on 16 vCPUs (Intel Xeon).", "r²SCAN runs of the wide cell without a guest, in VASP, 2 runs (132 atoms): 5,574 to 11,358 s each on 32 vCPUs (AMD EPYC, Intel Xeon).", "r²SCAN relaxation and single point of a guest at one site, in VASP, 5 runs (132 atoms): 4,436 to 5,893 s each on 32 vCPUs (AMD EPYC, Intel Xeon).", "PBEsol search for the perfect crystal's volume, in VASP (1 atoms): 79 s on 16 vCPUs (AMD EPYC).", "PBEsol single points on r²SCAN's structures, in VASP, 3 runs (132 atoms): 2,377 to 4,006 s each on 32 vCPUs (AMD EPYC).", "RPBE search for the perfect crystal's volume, in VASP (1 atoms): 108 s on 16 vCPUs (AMD EPYC).", "RPBE single points on r²SCAN's structures, in VASP, 3 runs (132 atoms): 3,139 to 3,682 s each on 32 vCPUs (AMD EPYC, Intel Xeon)."]}